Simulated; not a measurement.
{"formula": "CaNbO2N", "space_group": "Pmc2_1", "property": "Seebeck coefficient against doping and temperature", "of": {"carriers": "electrons"}, "method": {"name": "Boltzmann equation at a constant relaxation time, on HSE06's bands with spin–orbit coupling, as our own script fitted them to its levels and r²SCAN's", "program": "The DFT code and BoltzTraP2 26.3.1", "known_error": "In our only tests with gaps over 1 eV in r²SCAN, on three oxides and TiCoSb, whose gaps reach 2.2 eV, it fell short of all 14 measured coefficients, typically by a third."}, "notes": ["BoltzTraP2 interpolated the bands from 335 k-points that symmetry leaves distinct, and misses further points near the edges by about 1 meV.", "Each mass is that of one parabolic band with as many electrons and the same conductivity or Seebeck coefficient.", "The values without an axis are for grains of all orientations side by side.", "While one sign of carrier conducts, the coefficient depends on how the relaxation time changes with energy, and not on its length. The second set of values has scattering in proportion to the density of states, which in doped crystals missed measurements by more, nearly always falling short, and sometimes had the wrong sign.", "Doping only moves the Fermi level in the static crystal's bands, which is crude at 10²¹ per cm³. Phonon drag and polarons are left out, and whether the crystal can be so doped or so heated isn't calculated.", "The remaining notes are on the crystal's structure and ground state.", "The gap in r²SCAN is typically 20 to 30% too narrow, by our tests."], "caution": "Some of these results are doubtful; see the notes after them.", "values": {"net_doping_per_cm3": [1e+18, 1e+19, 1e+20, 1e+21], "seebeck_coefficient_microvolt_per_K": {"300 K": [-599, -402, -223, -94], "600 K": [-719, -521, -327, -147], "900 K": [-767, -568, -371, -178]}, "seebeck_coefficient_with_scattering_by_density_of_states_microvolt_per_K": {"300 K": [-511, -315, -139, -62], "600 K": [-634, -437, -248, -111], "900 K": [-705, -507, -313, -143]}, "seebeck_coefficient_by_axis_microvolt_per_K": {"a": {"300 K": [-610, -413, -229, -94], "600 K": [-723, -525, -329, -148], "900 K": [-766, -568, -370, -175]}, "b": {"300 K": [-597, -401, -222, -94], "600 K": [-718, -520, -326, -146], "900 K": [-766, -568, -371, -178]}, "c": {"300 K": [-589, -393, -217, -94], "600 K": [-716, -518, -325, -148], "900 K": [-768, -570, -373, -182]}}, "conductivity_over_relaxation_time_1e18_per_ohm_m_s": {"300 K": [0.019, 0.19, 1.9, 21], "600 K": [0.02, 0.2, 2.0, 21], "900 K": [0.02, 0.2, 2.0, 20]}, "conductivity_over_relaxation_time_by_axis_1e18_per_ohm_m_s": {"a": {"300 K": [0.019, 0.19, 2.0, 23], "600 K": [0.021, 0.21, 2.2, 23], "900 K": [0.021, 0.21, 2.2, 21]}, "b": {"300 K": [0.017, 0.17, 1.8, 19], "600 K": [0.018, 0.18, 1.8, 19], "900 K": [0.018, 0.18, 1.8, 18]}, "c": {"300 K": [0.019, 0.19, 1.9, 21], "600 K": [0.02, 0.2, 2.0, 20], "900 K": [0.02, 0.2, 2.0, 20]}}, "fermi_level_above_the_conduction_band_bottom_eV": {"300 K": [-0.11, -0.05, 0.02, 0.15], "600 K": [-0.28, -0.16, -0.04, 0.13], "900 K": [-0.48, -0.3, -0.12, 0.1]}, "conductivity_mass_in_electron_masses": {"300 K": [1.5, 1.5, 1.5, 1.4], "600 K": [1.4, 1.4, 1.4, 1.4], "900 K": [1.4, 1.4, 1.4, 1.4]}, "seebeck_mass_in_electron_masses": {"300 K": [2.3, 2.3, 2.5, 3.3], "600 K": [2.9, 2.9, 2.9, 3.0], "900 K": [2.8, 2.8, 2.8, 2.6]}, "highest_power_factor_over_relaxation_time_1e10_W_per_m_K2_s": {"300 K": 19, "600 K": 44, "900 K": 63}, "doping_at_that_power_factor_per_cm3": {"300 K": 9e+20, "600 K": 1e+21, "900 K": 1e+21}, "seebeck_coefficient_at_that_power_factor_microvolt_per_K": {"300 K": -102, "600 K": -147, "900 K": -178}, "gap_of_these_bands_eV": 2.77}, "structure": {"cell": {"a": 7.794, "b": 5.575, "c": 5.719}, "sites": [["Ca", "2a", 0, 0.2376, 0], ["Ca", "2b", 0.5, 0.2525, 0.0872], ["Nb", "4c", 0.2547, 0.2632, 0.5567], ["O", "2a", 0, 0.3345, 0.5433], ["O", "2b", 0.5, 0.1537, 0.4954], ["O", "4c", 0.2035, 0.039, 0.222], ["N", "4c", 0.2965, 0.4602, 0.8126]], "relaxed_in": "r²SCAN", "starting_structure": "a calculated one from the Open Quantum Materials Database"}, "ground_state": {"method": "r²SCAN", "program": "dft", "energy_above_hull_meV_per_atom": 2, "magnetic_order": "none"}, "notes_on_the_results": {"notes": ["The bands are r²SCAN's, corrected by a fit to HSE06's own levels at 38 k-points. Near the edges the fit misses a point that is left out of it by about 3 meV, on average.", "The bands have a gap of 2.77 eV, against a gap of 2.06 eV in r²SCAN with spin–orbit coupling.", "Within 0.3 eV of their bottom, the conduction bands have minima at Γ (one valley), at Γ (one valley, 0.13 eV higher) and at the zone-boundary point k = (0, 0.5, 0.5) (one valley, 0.15 eV higher). Here k is in the reciprocal axes of the conventional cell. Valleys with a barrier of under 15 meV between them count as one.", "The highest power factor is sought among the dopings of 10¹⁷ to 10²¹ per cm³ that give the coefficient the carriers' own sign, and leave the Fermi level within 0.5 eV of the gap. At 600 and 900 K it is still rising at one of those limits."]}, "run_times": {"this_property": ["r²SCAN+SOC single point with band energies, 7 runs (20 atoms, 36 k-points): from 12 s (bands at 8 k-points) to 1.9 min (bands at 67 k-points) on 16 vCPUs, summing to 6.8 min.", "Gaussian-process model of a hybrid's correction to the bands, 3 runs: 3 s each on 4 vCPUs (AMD EPYC), summing to 9 s.", "HSE06+SOC single point with band energies, 4 runs (20 atoms, 3×3×3 k-mesh, light settings): from 1.7 min (bands at 6 k-points) to 2.7 min (bands at 9 k-points) on 32 vCPUs (Intel Xeon), summing to 9.2 min.", "BoltzTraP2, band interpolation and Boltzmann transport (20 atoms, 22 bands, 335 irreducible k-points): 6 s on 4 vCPUs (AMD EPYC).", "BoltzTraP2, band interpolation and search for valleys (20 atoms, 22 bands, 335 irreducible k-points): 4 s on 4 vCPUs (AMD EPYC).", "Together these used 6.8 vCPU-hours."]}}